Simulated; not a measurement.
{"formula": "Tl2CuAsO4", "space_group": "P2_1", "property": "Bader charges", "method": {"name": "r²SCAN, with Bader's analysis of the density", "program": "our DFT code", "known_error": "In our tests on over 100 crystals, our DFT code's and VASP's mean charges of an element differed by 0.01 e in the median, and by about 0.3 e at most, in perchlorates, where our DFT code's match a calculation with all the electrons."}, "notes": ["A Bader charge is not an oxidation state: in a salt it's usually smaller, and in an alloy it also counts how the atoms share the space.", "Our own script averages the atoms' charges, and gives any maximum of the density on a bond between two like atoms of a non-metal or metalloid to those atoms.", "The values leave out spin–orbit coupling.", "The remaining notes are on the crystal's structure and ground state.", "r²SCAN binds monovalent Cu in oxides too weakly against divalent Cu and the metal, by about 0.1 eV for each Cu atom in our test against measurement. So it makes Cu₂O unstable against CuO and Cu, though the real one is stable.", "r²SCAN puts Cu's and Ag's filled d levels too high, so such a compound's gap is typically 0.8 to 1.5 eV too narrow, and can close.", "With spin–orbit coupling a gap in r²SCAN is usually too narrow, so it needn't be nearer the real one than the gap without."], "caution": "The crystal's structure or ground state is in some doubt; see the notes after the results.", "values": {"mean_charges_e": {"Tl": 0.75, "Cu": 0.63, "As": 2.75, "O": -1.22}, "mean_basin_volumes_Å3": {"Tl": 29.2, "Cu": 14.9, "As": 7.7, "O": 15.1}}, "structure": {"cell": {"a": 6.283, "b": 5.243, "c": 8.672, "beta": 98.08}, "sites": [["Tl", "2a", 0.1749, -0.0332, 0.1708], ["Tl", "2a", 0.2778, 0.5, 0.5023], ["Cu", "2a", 0.4001, 0.3792, 0.9934], ["As", "2a", 0.2153, 1.003, 0.7658], ["O", "2a", 0.0415, 0.8876, 0.8799], ["O", "2a", 0.1301, 0.959, 0.5751], ["O", "2a", 0.2384, 0.3286, 0.7997], ["O", "2a", 0.5323, 0.3781, 0.1952]], "relaxed_in": "r²SCAN", "starting_structure": "a calculated one from the Materials Project"}, "ground_state": {"method": "r²SCAN", "program": "our DFT code", "energy_above_hull_meV_per_atom": 29, "magnetic_order": "none"}, "notes_on_the_results": {"notes": ["The remaining notes are on the crystal's structure and ground state.", "The crystal's relaxation moved far from the starting structure.", "Another structure of this formula, one from the Materials Project in space group P2_1/c, lies 11 meV per atom below the crystal."]}, "run_times": {"this_property": ["Our DFT code, r²SCAN single point with Bader charges (16 atoms, 144 k-points): 15 s on 16 vCPUs (AMD EPYC)."]}}